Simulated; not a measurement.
{"formula": "Ti3Pd5", "space_group": "P4/mmm", "property": "Raman spectrum", "method": {"name": "harmonic modes at Γ, from force constants by perturbation theory in r²SCAN", "program": "The DFT code, with our own scripts for the modes and their symmetries", "known_error": "In our tests on 8 metals, half of 23 measured Raman lines were met within 2.1%, but three were 13 to 15% off."}, "notes": ["The lines' areas aren't calculated.", "The k-points can move a metal's low modes far: in our tests a denser mesh raised one by half in one metal, and made a large imaginary one real in another."], "caution": "Some of these results are doubtful; see the notes after them.", "structure": {"cell": {"a": 3.275, "c": 11.453}, "sites": [["Ti", "1a", 0, 0, 0], ["Ti", "2h", 0.5, 0.5, 0.3629], ["Pd", "1b", 0, 0, 0.5], ["Pd", "2g", 0, 0, 0.2579], ["Pd", "2h", 0.5, 0.5, 0.1195]], "relaxed_in": "r²SCAN", "starting_structure": "a calculated one from the Materials Project"}, "values": {"lines_allowed_by_symmetry": 6, "strongest_line_cm-1": null, "strongest_line_percent_of_area": null, "strongest_line_efficiency_1e-9_per_cm_per_sr": null, "total_efficiency_1e-9_per_cm_per_sr": null, "lines": [{"frequency_cm-1": 64, "symmetry": "Eg", "kinetic_energy_and_motion": "Pd 86%"}, {"frequency_cm-1": 136, "symmetry": "Eg", "kinetic_energy_and_motion": "Pd 87%"}, {"frequency_cm-1": 137, "symmetry": "A1g", "kinetic_energy_and_motion": "Pd 91%"}, {"frequency_cm-1": 187, "symmetry": "Eg", "kinetic_energy_and_motion": "Ti 73%, Pd 27%"}, {"frequency_cm-1": 197, "symmetry": "A1g", "kinetic_energy_and_motion": "Pd 99%"}, {"frequency_cm-1": 264, "symmetry": "A1g", "kinetic_energy_and_motion": "Ti 90%"}], "optical_modes_by_where_symmetry_allows_them": {"Raman": "3A1g + 3Eg", "infrared": "4A2u + 4Eu"}}, "ground_state": {"method": "r²SCAN", "program": "dft", "energy_above_hull_meV_per_atom": 0, "magnetic_order": "none"}, "notes_on_the_results": {"notes": ["In r²SCAN the crystal has no gap, so any laser would be in resonance.", "Its harmonic spectrum, by frozen waves, has a mode of 47i cm⁻¹ at M, so the crystal may distort at 0 K, and all of this is for the undistorted structure."]}, "run_times": {"this_property": ["r²SCAN DFPT Γ-point phonons with their ground state (8 atoms, 726 k-points): 7.1 min on 16 vCPUs (AMD EPYC)."]}}